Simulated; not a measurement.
{"formula": "Na2HgCdBr6", "space_group": "R3", "property": "refractive index and optical absorption", "method": {"name": "r²SCAN+rVV10 by independent particles, moved to HSE06's gap, without excitons, local fields, phonons or spin–orbit coupling", "program": "dft", "known_error": "In our tests on 54 crystals with direct gaps over 1.2 eV, it missed the refractive index measured below the gap by 3% on average, while Abbe numbers were about a quarter too high, and absorption near the edge was often only half the measured."}, "notes": ["If p, d or f levels of Hg form a band edge, spin–orbit coupling mixes them, which can brighten a weak or forbidden transition, though not one that parity forbids, and can shrink the spread between polarisations.", "The onsets share the error of HSE06's gap. In our tests on 31 oxides and halides of Zn, Cd, Ga, In, Ge, Sn or Sb, HSE06's gap was nearly always narrower than the measured one, by 0.55 eV on average.", "The remaining notes are on the crystal's structure and ground state.", "The gap of a halide in r²SCAN+rVV10 is typically 25 to 35% too narrow, by our tests."], "values": {"refractive_index_at_long_wavelengths": 2.01, "electronic_permittivity": 4.05, "refractive_index_at_589_nm": 2.13, "refractive_index_at_589_nm_by_polarisation": {"across c": 2.13, "along c": 2.14}, "birefringence_at_long_wavelengths": 0.001, "birefringence_at_589_nm": 0.014, "abbe_number": null, "onset_of_direct_absorption_at_1_per_μm_eV": 2.73, "onset_above_band_gap_eV": 0.3, "onset_of_direct_absorption_at_10_per_μm_eV": 3.31, "direct_absorption_at_589_nm_per_μm": 0, "efficiency_of_an_ideal_solar_cell_0.5_μm_thick_by_direct_absorption_percent": 7.7}, "structure": {"cell": {"a": 7.192, "c": 19.102}, "sites": [["Na", "3a", 0, 0, 0], ["Na", "3a", 0, 0, 0.4966], ["Hg", "3a", 0, 0, 0.1996], ["Cd", "3a", 0, 0, 0.6968], ["Br", "9b", 0.0356, 0.6907, 0.7675], ["Br", "9b", 0.0369, 0.353, 0.268]], "relaxed_in": "r²SCAN+rVV10", "starting_structure": "a calculated one from the Alexandria database"}, "ground_state": {"method": "r²SCAN+rVV10", "program": "dft", "energy_above_hull_meV_per_atom": 45, "magnetic_order": "none"}, "notes_on_the_results": {"notes": ["Every transition is moved up by 0.56 eV, which makes the least direct gap 2.44 eV, as in HSE06. That is also its band gap, to within 0.02 eV.", "The transition across r²SCAN+rVV10's least direct gap, at Γ, is weak: its Kane energy 2|p|²/m is 0.05 eV, as a mean over polarisations (0.07 across c and 0.00 along c). That is summed over the 2 transitions within about 0.03 eV of the lowest. The first transition at that point whose mean Kane energy is 1 eV or more lies 0.26 eV higher.", "Some polarisation reaches 1 per μm at 2.70 eV, and at 2.83 eV all of them do, a spread of 0.12 eV. By axis, it is first reached at 2.83 eV across c and 2.70 eV along c.", "Up to 9 eV, the mean ε₂, smoothed by 0.1 eV, has peaks of 3.4 at 4.1 eV, 3.2 at 5.6 eV and 4.8 at 7.7 eV.", "The mean index rises by 0.1343 from 656 to 486 nm, for an Abbe number of 8.4, which doesn't count, since the crystal absorbs at or near those wavelengths.", "Sunlight (AM1.5G) offers 7.1 mA/cm² above the band gap of 2.43 eV, of which a film 500 nm thick on a mirror, with no reflection at its front, absorbs 4.0. With only the radiative loss of a perfect absorber with that gap, a film's efficiency would be 7.7%.", "Spin–orbit coupling, which is left out, narrows the band gap by 0.05 eV, but hardly changes the least direct one."]}, "run_times": {"this_property": ["HSE06 single point with band energies (10 atoms, 50 k-points, bands at 2 k-points): 47 s on 16 vCPUs (Intel Xeon).", "r²SCAN+rVV10 single point with independent-particle optics (10 atoms, 4×4×4 k-mesh, 101 bands, k·p interpolation between the k-points): 53 s on 4 vCPUs (Intel Xeon).", "r²SCAN+rVV10 single point with independent-particle optics (10 atoms, 4×4×4 k-mesh, 1 k-point for the optics, 19 empty bands): 81 s on 4 vCPUs (Intel Xeon).", "Together these used 21 vCPU-minutes."]}}